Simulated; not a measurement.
{"step": "Ir(MeCp)(chd)* + O* → Ir(cyclo[C(CH2)CHCHCHCH])(chd)* + OH*", "abbreviations": {"MeCp": "methylcyclopentadienyl, C6H7", "chd": "1,3-cyclohexadiene, C6H8"}, "face": "Ir(100)", "about": "Part of a network of reactions for the thermal atomic layer deposition of Ir on itself. The slab was cut from the crystal at rev-vdW-DF2's lattice (a = 3.859 Å), and is 7.7 Å thick, with its lowest 60% of atoms held. In rev-vdW-DF2 its surface energy is 22% above that of the lowest face that was tried, (111). In rev-vdW-DF2's tests of this slab with Cl, CO and an adatom, a finer k-mesh than the energies' moved an energy of adsorption by up to 0.009 eV (0.5%), a wider cell (where the site was the same) by 0.02 eV (0.9%), and more held layers by 0.06 eV (3.3%), where the percentages are of those energies' mean size. This face is as it was cut. A real clean Ir(100) takes on a denser, nearly hexagonal top layer, which many adsorbates undo, and which wasn't calculated.", "method": "Plane-wave PAW DFT in our DFT code. rev-vdW-DF2 made the structures and vibrations, from starts that learned potentials proposed, and r²SCAN+rVV10, optB88-vdW and RPBE are single points on those structures. optB88-vdW is close kin to rev-vdW-DF2, so their agreement shows little, and RPBE has no dispersion, so it binds large fragments too weakly. A star marks what is adsorbed. Each fragment is alone in its cell on a clean face, where a film that grows is crowded and rough. Energies are electronic, with no zero-point energy unless they say so. The slab is Ir125, with its lowest 75 atoms held, in a cell of 1.86 nm² by 30 Å, with a dipole correction. Its k-mesh is 2×2 shifted for structures and 3×3 shifted for energies, which are extrapolated from a Gaussian smearing of 0.2 eV. Each energy had a search for lower electronic states. rev-vdW-DF2's also tested for a magnet, and the other methods have spin only where it found one. Wavenumbers are with the slab held still, so by the reduced mass the stretch of a bond to one of its atoms is too low, by up to about half where that atom is much the lighter. Reactants and products are each at their lowest found, and apart, from runs that aren't among those timed here. For a metal complex that any cycle doses, a whole silane, H2, O2, O3 and N2O, that is only among the forms in which it lands from the gas. Atoms count as bonded within 1.22 times the sum of their covalent radii plus 0.1 Å, and hollows of different stacking aren't told apart.", "search": "The learned potential PET-MAD began 18 scans and 40 guesses with the bonds half made, and refined the lowest, which it also tried at 24 other places. Another learned potential climbed from 32 copies of the lowest tops. A second search began from a low pose of Ir(MeCp)(chd)* that DFT had relaxed. DFT tried 5 of the lowest paths, and a lower one may exist. Moves between sites and conformers are taken to be faster than the step. One calculator jumped between all these structures, which is the likely cause of any warning on its trajectory's energy.", "known_errors": ["Against 15 barriers of small molecules on Ru, Rh, Ir and NiAl, derived from measurements (three are those of functionals that match molecular beams, one of them RPBE), the mean absolute error was 0.41 eV (46% of the mean size) in rev-vdW-DF2, 0.50 (55%) in r²SCAN+rVV10, 0.35 (39%) in optB88-vdW and 0.16 (18%) in RPBE. On average rev-vdW-DF2 put the 7 from the gas 0.56 eV (77%) too low, the 5 splittings on the surface 0.29 eV (31%) too low and the 3 recombinations 0.28 eV (22%) too high. In rev-vdW-DF2, 29 differences between them of over 0.2 eV (0.87 on average) were 58% off, and 86% had the right sign. So rev-vdW-DF2 missed our pass mark (0.2 eV and 25%, with differences under 50% off and 85% right in sign). RPBE met it. Trends between faces are barely tested. No measured case had a halogen, a precursor or a large ligand, or was on Mo or a silicide.", "In all 26 whole reactions that were checked against tabulated enthalpies (of metal halides, carbonyls and RuO₄), all four methods put the way from the gaseous precursor to the film too far uphill, by a mean 1.6 to 1.9 eV a molecule (47% to 57% of the mean size). Their spread doesn't show this error, and how it's shared among the steps is unknown.", "A random 162 steps were searched again on PET-MAD alone, about three times as hard and from another seed. In rev-vdW-DF2 its top was over 0.1 eV lower (about 14% of a typical barrier) in 24, and that much higher in 11. Only 10 of the lower ones were converged saddles that lead to the products, and those were at most 0.5 eV lower.", "As a test of the program alone, VASP made r²SCAN+rVV10 single points on the same structures for 1099 steps of smaller fragments without spin. Its barriers differed from our DFT code's by a mean 0.004 eV (0.6% of their mean size), and by at most 0.03."], "outcome": "The top is a saddle that was converged on DFT's forces, with a negative curvature along its mode. DFT relaxations from its two sides gave the structures before and after it. Those could stop at 0.05 eV/Å, so either may be a shelf and no true minimum.", "top_above_the_reactants_eV": {"rev-vdW-DF2": 0.93, "r²SCAN+rVV10": 0.95, "optB88-vdW": 1.01, "RPBE": 1.1, "range": "0.17 eV, 17% of their mean size (0.08 eV without RPBE)"}, "reaction_energy_eV": {"rev-vdW-DF2": -1.41, "r²SCAN+rVV10": -1.64, "optB88-vdW": -1.33, "RPBE": -1.01, "range": "0.63 eV, 47% of their mean size (0.31 eV without RPBE)", "signs": "agree"}, "rates": {"about": "By transition-state theory, at kT/h over the highest in free energy of the top and the two sides, with no tunnelling, diffusion or count of equivalent paths. Where two fragments meet, a constant is per site, and is to be multiplied by both coverages. The adsorbate's atoms vibrate harmonically on a rigid slab, with imaginary modes and those under 50 cm⁻¹ raised to that, which understates the entropy of what is loosely bound.", "°C": [200, 300, 400], "forward": {"rev-vdW-DF2_zero_point_change_to_the_top_eV": -0.15, "rev-vdW-DF2_prefactor_over_the_top_at_300_°C_per_s": "3.3e+12", "log10_rate_constant_per_s": {"rev-vdW-DF2": [4.1, 5.6, 6.7], "r²SCAN+rVV10": [3.9, 5.5, 6.5], "optB88-vdW": [3.4, 5.0, 6.1], "RPBE": [2.4, 4.2, 5.5], "range": [1.7, 1.4, 1.2], "range_without_RPBE": [0.7, 0.6, 0.6]}}, "backward": {"rev-vdW-DF2_zero_point_change_to_the_top_eV": -0.08, "rev-vdW-DF2_prefactor_over_the_top_at_300_°C_per_s": "6.5e+12", "log10_rate_constant_per_s": {"rev-vdW-DF2": [-11.3, -7.1, -4.1], "r²SCAN+rVV10": [-14.0, -9.3, -6.0], "optB88-vdW": [-11.2, -7.0, -4.1], "RPBE": [-8.7, -4.9, -2.3], "range": [5.3, 4.4, 3.7], "range_without_RPBE": [2.8, 2.3, 1.9]}}}, "in_rev-vdW-DF2": {"apart": {"Ir(MeCp)(chd)*": "Ir to 4 Ir; C to 1 Ir (×4)", "O*": "O to 2 Ir", "Ir(cyclo[C(CH2)CHCHCHCH])(chd)*": "Ir to 4 Ir; C to 1 Ir (×7)", "OH*": "O to 2 Ir"}, "along_the_path": {"before": {"eV_against_the_top_on_the_structures_mesh": -1.0, "parting_C2–H4_Å": 1.1, "forming_H4–O29_Å": 2.31, "bonded": "Ir to 4 Ir; C to 1 Ir (×4); O to 2 Ir"}, "top": {"eV_against_the_top_on_the_structures_mesh": 0.0, "parting_C2–H4_Å": 1.37, "forming_H4–O29_Å": 1.29, "bonded": "Ir to 4 Ir; C to 1 Ir (×4); O to 2 Ir"}, "after": {"eV_against_the_top_on_the_structures_mesh": -0.98, "parting_C2–H4_Å": 2.26, "forming_H4–O29_Å": 0.98, "bonded": "Ir to 4 Ir; C to 1 Ir (×5); O to 2 Ir"}}, "at_the_top": {"bonds_to_the_slab_Å": {"Ir1–Ir(s)": [2.64, 2.64, 2.74, 2.75], "C6–Ir(s)": [2.12], "C7–Ir(s)": [2.1], "C9–Ir(s)": [2.22], "C13–Ir(s)": [2.23], "O29–Ir(s)": [2.0, 2.01]}, "own_bonds_Å": {"C2–H4": 1.37, "C2–C6": 1.47, "C6–C7": 1.5, "C7–C9": 1.5, "Ir1–C11": 2.08, "C9–C11": 1.5, "C6–C13": 1.49, "C11–C13": 1.5, "Ir1–C15": 2.19, "Ir1–C17": 2.19, "C15–C17": 1.43, "Ir1–C19": 2.25, "C17–C19": 1.43, "C19–C21": 1.51, "C21–C24": 1.54, "Ir1–C27": 2.25, "C15–C27": 1.43, "C24–C27": 1.51}, "bader_charge_e": -0.5, "bader_charges_e": {"Ir1": 0.33, "C2": -0.2, "C6": -0.09, "C7": -0.11, "C9": -0.09, "C11": -0.07, "C13": -0.09, "C15": -0.09, "C17": -0.09, "C19": -0.07, "C21": 0.06, "C24": 0.06, "C27": -0.07, "O29": -0.86}, "work_function_eV": {"clean": 5.81, "with_it": 4.58}, "d_band_centre_of_the_bonded_atoms_when_clean_eV": -2.03, "largest_move_of_a_slab_atom_Å": 0.22, "wavenumbers_cm-1": "1582i 56 71 75 97 108 113 146 181 206 233 245 254 284 316 324 342 379 397 424 426 506 536 544 560 581 581 619 639 668 742 783 802 811 823 847 857 875 899 900 913 918 924 939 945 975 983 989 999 1021 1030 1046 1099 1118 1119 1155 1171 1194 1196 1215 1241 1244 1254 1294 1306 1314 1336 1382 1392 1403 1419 1447 1455 2908 2920 2932 2959 2972 2974 2988 3016 3027 3028 3033 3039 3049 3051", "structure_Å": "Ir1 0.00 0.00 1.94; C2 1.54 -5.18 2.47; H3 2.19 -4.91 3.32; H4 2.70 -5.51 1.83; H5 0.98 -6.11 2.66; C6 0.71 -4.05 2.03; C7 -0.80 -4.06 2.01; H8 -1.29 -4.83 2.61; C9 -1.22 -2.63 2.18; H10 -2.19 -2.48 2.66; C11 -0.03 -1.91 2.76; H12 -0.04 -1.91 3.86; C13 1.16 -2.63 2.19; H14 2.12 -2.49 2.69; C15 -0.69 1.73 3.08; H16 -1.23 2.52 2.56; C17 0.75 1.71 3.09; H18 1.33 2.48 2.57; C19 1.33 0.54 3.67; H20 2.39 0.38 3.49; C21 0.77 0.03 4.98; H22 1.15 -0.98 5.19; H23 1.17 0.67 5.79; C24 -0.78 0.06 4.98; H25 -1.20 -0.94 5.18; H26 -1.16 0.71 5.78; C27 -1.31 0.59 3.66; H28 -2.38 0.47 3.48; O29 3.92 -5.71 1.47; Ir(s) -1.38 -1.63 0.21; Ir(s) -1.38 1.14 0.00; Ir(s) 1.39 -1.63 0.22; Ir(s) 1.39 1.14 0.00; Ir(s) 1.34 -4.34 0.03; Ir(s) -1.36 -4.36 0.01; Ir(s) 4.08 -7.15 0.10; Ir(s) 4.14 -4.28 0.08"}}, "notes": ["Whatever has over nine atoms other than H is in a wider cell than the rest. Each energy is taken against its own cell's clean slab."], "doubts": ["Some of these results are doubtful; see the notes after them."], "notes_on_the_results": {"doubts": ["Ir(MeCp)(chd)* has a ring that lies on the slab, and holds its Ir by only one carbon, so it's well on the way to splitting.", "Ir(cyclo[C(CH2)CHCHCHCH])(chd)* has a ring that lies on the slab, and holds its Ir by only one carbon, so it's well on the way to splitting."]}, "run_times": ["a search for a fragment's poses with the learned potential PET-MAD (153 atoms): 2,075 s on 16 vCPUs (Intel Xeon).", "a search for a step's saddles with the learned potential PET-MAD, 2 runs (154 atoms): 2,427 to 7,310 s each on 16 vCPUs (Intel Xeon).", "rev-vdW-DF2 search for a saddle and its ends in our DFT code, with the learned potential PET-MAD choosing the steps, 3 runs (154 atoms): 2,279 to 3,682 s each on 16 vCPUs (AMD EPYC, Intel Xeon).", "rev-vdW-DF2 relaxation of a slab in our DFT code (125 atoms): 186 s on 16 vCPUs (Intel Xeon).", "a run of our DFT code that needed more memory, 2 runs (125 to 154 atoms): 231 to 287 s each on 16 vCPUs (AMD EPYC).", "rev-vdW-DF2 single point on a slab in our DFT code, with a search for lower electronic states, 2 runs (125 to 154 atoms): 453 to 959 s each on 32 vCPUs (AMD EPYC).", "r²SCAN+rVV10 single point on a slab in our DFT code, with a search for lower electronic states, 2 runs (125 to 154 atoms): 1,051 to 1,370 s each on 16 vCPUs (Intel Xeon).", "optB88-vdW single point on a slab in our DFT code, with a search for lower electronic states, 2 runs (125 to 154 atoms): 213 to 297 s each on 16 vCPUs (AMD EPYC, Intel Xeon).", "RPBE single point on a slab in our DFT code, with a search for lower electronic states, 2 runs (125 to 154 atoms): 152 to 561 s each on 16 vCPUs (AMD EPYC, Intel Xeon).", "rev-vdW-DF2 single point on a slab in our DFT code, with a search for lower electronic states (125 atoms): 294 s on 16 vCPUs (Intel Xeon).", "searches for saddles and their ends with a learned potential, and not DFT (154 atoms): 31 s on one shared H100.", "rev-vdW-DF2 force constants of an adsorbate by finite differences in our DFT code, 5 runs (154 atoms): 1,634 to 4,978 s each on 16 vCPUs (AMD EPYC, Intel Xeon)."]}